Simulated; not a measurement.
{"material": "amorphous SiO₂/largely crystalline HfO₂ with an oxide layer of 75% Sr and 25% Te", "family": "dipole layers between amorphous silica and largely crystalline hafnia", "design": {"dopant": "Te", "codopant": "Sr", "share": 75}, "added_cations_1e14_per_cm2": {"Sr": 5.44, "Te": 1.81}, "method": "Learned potentials made this structure. NEP89 quenched the two films, and PET-MAD relaxed them, and then, with every mass set to 25 u, melted the middle of the stack at 5000 K, held it at 3200 K for 4.5 ps, cooled it to 1400 K in 9 ps and then to 100 K, and relaxed it. r²SCAN at 500 eV (PAW, Γ point, dipole correction) then relaxed it for up to 12 steps, towards 0.12 eV/Å. Atoms tagged 0 stayed where the potentials put them, and those tagged 2 moved as one body. The undoped stacks' and crystalline oxides' values were calculated beforehand in the DFT code, with the same PAW files. A threshold shift is the vacuum step of a blank, which is the same stack with a layer of HfO₂, less this stack's.", "check_against_measurements": "This method missed its check: for six elements, differences between mean shifts were 0.32 V off, where 0.25 was allowed and predicting no change gives 0.44. That supports a large change's direction, and not its size. The other quantities are unchecked. Measured with Sr alone, in other stacks: the most negative of five caps of unknown dose (Kirsch et al., Applied Physics Letters, 2008), whose shifts were 0.25 to 0.6 V in size (Sivasubramani et al., VLSI Symposium 2007). No measured shift was compared for Te.", "limits": "There is no silicon channel, gate metal or fixed charge, and the layer was put at the interface by hand. The potentials have no explicit long-range electrostatics. PET-MAD's energies favour large dipoles more than r²SCAN's do, so it probably exaggerates differences between layers. The slab's free faces can set its gap. The melt's height is fixed by an assumed volume for each oxide, which the added thickness mostly repeats.", "note": "This is one small glass. Its step scatters from glass to glass by 0.6 to 1.2 V, depending on the layer, so only the mean of many is a prediction. A state's shares are as the DFT code divides it among the atoms, and another division would give other shares.", "zero_of_the_shifts": "The blank only adds HfO₂ to HfO₂, which should shift nothing, yet its vacuum step lies 0.26 ± 0.05 V from that of the stack with no layer, for an unknown cause. So the zero of these shifts is unsure by about that much, and those from the blank were mostly more negative than the measured ones.", "threshold_shift_of_all_cells_V": {"mean": -1.175, "standard_error": 0.09, "cells": 128, "mean_from_the_stack_with_no_layer": -0.911}, "r2SCAN": {"vacuum_step_hafnia_less_silica_eV": -0.986, "slab_gap_eV": 3.53, "highest_filled_state_shares": {"O": 0.95, "Si": 0.0, "Hf": 0.04, "Sr": 0.01, "Te": 0.0}, "lowest_empty_state_shares": {"O": 0.41, "Si": 0.0, "Hf": 0.59, "Sr": 0.0, "Te": 0.0}, "threshold_shift_V": -0.03, "largest_force_left_eV_per_angstrom": 0.12, "dopants": {"Sr": {"effective_coordination_number": 5.71, "oxygen_bond_angstrom": 2.521, "share_of_its_oxygens_on_Si": 0.28, "share_of_its_oxygens_on_Hf": 0.69}, "Te": {"effective_coordination_number": 3.22, "oxygen_bond_angstrom": 1.918, "share_of_its_oxygens_on_Si": 0.29, "share_of_its_oxygens_on_Hf": 0.43}}, "Si_O_Si_bridges": 45, "oxygens_on_one_Si": 6, "O_O_bonds": 0}, "structure_from_the_learned_potentials": {"cell_angstrom": [10.5, 10.5, 29.0], "elements": "O Si O O O Si Si Si Si O O Si O O O O Si O O O O O O Si O Si O O O O O Si O O O O Si O O Si O O Si O Si Si O O O Si Si Si Si O Si Si O Si O O O Si Si O O O O O O O O O O Hf O O O Hf Hf Hf O O O Hf O O O O Hf Hf Hf Hf O Hf Hf O O O O O Hf Hf O O O Hf Hf Hf O O O O O O O Hf O O O O O O O Hf O O Hf Hf Hf O O Hf O O O O Hf O O O O O O Hf O O O Sr O Sr O O O O Sr O Te Sr Sr O Sr Te", "tags": "100111011111110000011000110101110111101010111000010100011101000001110001222211122121211111112122112221212221222211121112211212122111221122112212111111111111111111", "positions_angstrom": [[5.905, 8.958, 12.518], [4.524, 10.298, 5.665], [1.972, 4.996, 6.211], [3.093, 0.124, 9.398], [1.754, 2.48, 9.814], [3.156, 1.646, 9.86], [3.104, 3.962, 6.782], [0.997, 6.838, 9.799], [5.082, 8.451, 11.271], [1.424, 8.359, 10.287], [7.642, 7.832, 10.33], [2.081, 7.684, 11.678], [3.615, 1.848, 11.419], [7.745, 2.792, 10.431], [4.598, 0.019, 7.303], [3.506, 0.895, 5.002], [0.924, 6.164, 6.677], [7.426, 4.479, 6.059], [9.435, 8.549, 8.375], [1.999, 6.142, 10.891], [9.494, 9.297, 11.259], [1.912, 10.171, 6.607], [0.801, 6.593, 8.246], [9.848, 1.529, 6.01], [1.313, 7.702, 13.042], [7.049, 6.569, 11.162], [3.828, 8.836, 5.441], [8.105, 1.009, 12.177], [4.62, 3.964, 6.114], [3.881, 3.949, 13.162], [4.706, 4.191, 10.659], [9.18, 8.177, 10.027], [3.237, 8.404, 7.96], [5.876, 2.471, 12.38], [5.466, 6.821, 11.068], [7.449, 6.426, 12.76], [0.667, 2.774, 10.994], [7.57, 10.186, 7.259], [6.562, 5.081, 14.794], [2.565, 8.672, 6.486], [1.292, 3.263, 12.394], [9.697, 3.078, 6.416], [7.429, 2.498, 11.999], [9.219, 5.566, 14.399], [7.831, 5.113, 13.779], [2.15, 1.126, 5.885], [9.974, 0.565, 7.323], [9.91, 5.659, 6.293], [6.497, 2.114, 6.646], [4.643, 3.937, 9.056], [7.138, 0.727, 6.075], [9.156, 0.4, 11.065], [8.919, 4.444, 6.764], [8.658, 4.427, 8.383], [4.135, 9.626, 8.588], [8.577, 4.103, 9.93], [5.129, 9.118, 9.759], [4.484, 3.125, 11.893], [6.092, 4.233, 8.261], [3.567, 8.262, 11.86], [2.488, 2.455, 6.781], [8.942, 10.105, 8.141], [6.124, 3.7, 6.717], [1.508, 7.546, 6.003], [8.492, 1.073, 5.23], [7.645, 5.245, 10.545], [8.599, 0.334, 9.545], [9.945, 6.796, 10.355], [3.309, 4.565, 8.247], [6.03, 0.002, 5.129], [0.724, 1.404, 5.153], [4.328, 2.341, 8.958], [3.674, 2.732, 22.18], [5.424, 3.848, 22.461], [0.178, 5.258, 21.979], [5.418, 5.219, 23.93], [2.125, 8.611, 20.326], [7.13, 9.961, 19.782], [7.378, 5.984, 19.88], [7.177, 1.265, 23.571], [7.175, 0.009, 21.989], [8.454, 0.664, 18.837], [1.923, 10.469, 23.943], [5.492, 4.896, 16.635], [7.172, 7.982, 22.172], [5.676, 0.947, 19.662], [10.441, 9.637, 18.306], [6.769, 9.668, 17.648], [2.382, 5.86, 17.374], [3.465, 6.944, 20.28], [0.212, 4.483, 19.71], [3.776, 0.046, 19.556], [3.663, 5.259, 21.979], [10.36, 0.544, 19.878], [8.928, 3.847, 22.464], [8.921, 5.222, 23.931], [5.141, 9.031, 20.315], [5.546, 3.776, 20.387], [8.93, 10.47, 23.941], [5.425, 10.47, 23.944], [5.422, 9.1, 22.471], [3.856, 3.293, 19.561], [3.672, 0.008, 21.987], [3.52, 7.272, 18.302], [0.177, 2.732, 22.182], [3.668, 6.51, 23.565], [1.925, 3.85, 22.468], [0.472, 7.836, 19.143], [0.176, 0.01, 21.983], [0.171, 7.984, 22.175], [5.428, 2.412, 23.99], [1.917, 7.663, 23.994], [10.313, 2.479, 19.305], [1.711, 6.122, 19.679], [4.16, 9.646, 17.86], [3.676, 1.263, 23.571], [8.921, 8.306, 15.971], [3.451, 5.431, 15.666], [7.317, 7.896, 19.208], [1.927, 2.412, 23.998], [5.423, 7.66, 23.992], [0.891, 7.224, 17.319], [5.37, 6.478, 19.878], [7.17, 6.513, 23.56], [8.743, 4.267, 20.359], [7.167, 5.258, 21.975], [5.475, 8.036, 18.137], [8.923, 9.1, 22.467], [0.177, 1.261, 23.571], [3.619, 1.794, 18.328], [9.562, 6.397, 19.325], [8.769, 9.904, 17.004], [7.179, 2.733, 22.177], [8.918, 7.662, 23.991], [7.69, 0.795, 15.704], [2.042, 3.695, 20.382], [1.921, 9.1, 22.468], [3.67, 7.983, 22.18], [5.874, 3.047, 16.84], [1.806, 0.627, 19.688], [1.921, 5.22, 23.941], [8.926, 2.413, 23.997], [9.069, 9.361, 20.472], [0.171, 6.514, 23.564], [10.219, 0.7, 16.05], [3.914, 4.649, 18.149], [0.889, 4.521, 17.757], [1.334, 2.101, 17.348], [10.093, 3.883, 10.478], [5.305, 0.83, 16.518], [9.047, 3.22, 16.57], [10.458, 1.323, 11.225], [7.042, 5.225, 18.066], [5.647, 7.066, 16.465], [5.119, 7.186, 14.091], [1.968, 2.836, 15.064], [2.11, 4.241, 13.913], [9.194, 5.916, 16.774], [9.584, 7.924, 13.687], [8.035, 3.685, 12.95], [7.431, 2.803, 18.797], [9.092, 1.988, 15.197]]}, "structure_after_r2SCAN": {"cell_angstrom": [10.5, 10.5, 29.0], "elements": "O Si O O O Si Si Si Si O O Si O O O O Si O O O O O O Si O Si O O O O O Si O O O O Si O O Si O O Si O Si Si O O O Si Si Si Si O Si Si O Si O O O Si Si O O O O O O O O O O Hf O O O Hf Hf Hf O O O Hf O O O O Hf Hf Hf Hf O Hf Hf O O O O O Hf Hf O O O Hf Hf Hf O O O O O O O Hf O O O O O O O Hf O O Hf Hf Hf O O Hf O O O O Hf O O O O O O Hf O O O Sr O Sr O O O O Sr O Te Sr Sr O Sr Te", "tags": "100111011111110000011000110101110111101010111000010100011101000001110001222211122121211111112122112221212221222211121112211212122111221122112212111111111111111111", "positions_angstrom": [[6.061, 8.856, 12.429], [4.524, 10.298, 5.665], [1.972, 4.996, 6.211], [3.133, 0.104, 9.436], [1.756, 2.394, 9.783], [3.186, 1.636, 9.869], [3.104, 3.962, 6.782], [1.042, 6.868, 9.789], [5.164, 8.422, 11.21], [1.447, 8.407, 10.225], [7.661, 7.749, 10.248], [2.152, 7.776, 11.614], [3.686, 1.86, 11.41], [7.731, 2.714, 10.357], [4.598, 0.019, 7.303], [3.506, 0.895, 5.002], [0.924, 6.164, 6.677], [7.426, 4.479, 6.059], [9.435, 8.549, 8.375], [2.086, 6.215, 10.856], [9.485, 9.26, 11.216], [1.912, 10.171, 6.607], [0.801, 6.593, 8.246], [9.848, 1.529, 6.01], [1.368, 7.808, 12.962], [7.073, 6.509, 11.109], [3.828, 8.836, 5.441], [8.07, 0.931, 12.134], [4.62, 3.964, 6.114], [3.926, 4.04, 13.109], [4.729, 4.2, 10.63], [9.191, 8.14, 9.999], [3.237, 8.404, 7.96], [5.939, 2.552, 12.383], [5.488, 6.772, 11.026], [7.527, 6.328, 12.689], [0.684, 2.728, 10.97], [7.57, 10.186, 7.259], [6.794, 4.814, 14.606], [2.565, 8.672, 6.486], [1.37, 3.264, 12.296], [9.697, 3.078, 6.416], [7.474, 2.443, 11.942], [9.43, 5.518, 14.211], [8.058, 5.0, 13.618], [2.15, 1.126, 5.885], [9.974, 0.565, 7.323], [9.91, 5.659, 6.293], [6.497, 2.114, 6.646], [4.646, 3.93, 9.042], [7.138, 0.727, 6.075], [9.16, 0.363, 11.052], [8.919, 4.444, 6.764], [8.658, 4.427, 8.383], [4.135, 9.626, 8.588], [8.58, 4.03, 9.907], [5.191, 9.087, 9.692], [4.524, 3.161, 11.882], [6.092, 4.233, 8.261], [3.639, 8.34, 11.776], [2.488, 2.455, 6.781], [8.942, 10.105, 8.141], [6.124, 3.7, 6.717], [1.508, 7.546, 6.003], [8.492, 1.073, 5.23], [7.635, 5.162, 10.518], [8.612, 0.334, 9.533], [9.999, 6.794, 10.369], [3.309, 4.565, 8.247], [6.03, 0.002, 5.129], [0.724, 1.404, 5.153], [4.331, 2.336, 8.938], [4.5, 2.589, 21.925], [6.25, 3.705, 22.206], [1.003, 5.116, 21.724], [6.243, 5.076, 23.675], [2.885, 8.565, 20.123], [7.966, 9.771, 19.519], [8.168, 5.842, 19.674], [8.003, 1.122, 23.315], [8.0, -0.134, 21.734], [9.291, 0.5, 18.663], [2.749, 10.326, 23.687], [6.428, 4.759, 16.614], [7.997, 7.84, 21.916], [6.569, 0.75, 19.436], [11.324, 9.621, 18.101], [7.613, 9.517, 17.413], [2.962, 5.95, 17.112], [4.231, 6.904, 20.004], [0.999, 4.416, 19.501], [4.632, -0.003, 19.352], [4.488, 5.116, 21.724], [11.254, 0.494, 19.655], [9.753, 3.704, 22.209], [9.746, 5.079, 23.676], [5.893, 8.841, 20.044], [6.372, 3.668, 20.094], [9.755, 10.327, 23.686], [6.25, 10.327, 23.689], [6.247, 8.957, 22.216], [4.664, 3.389, 19.2], [4.497, -0.135, 21.732], [4.22, 7.259, 18.049], [1.002, 2.589, 21.926], [4.493, 6.367, 23.31], [2.75, 3.707, 22.212], [1.109, 7.823, 19.122], [1.002, -0.133, 21.728], [0.996, 7.841, 21.919], [6.254, 2.269, 23.735], [2.742, 7.52, 23.739], [11.139, 2.387, 19.031], [2.452, 6.097, 19.506], [4.977, 9.604, 17.629], [4.501, 1.12, 23.315], [9.667, 8.26, 15.822], [3.24, 5.717, 15.13], [8.047, 7.725, 18.985], [2.753, 2.269, 23.743], [6.248, 7.517, 23.737], [1.48, 7.237, 17.263], [6.082, 6.265, 19.481], [7.995, 6.37, 23.305], [9.548, 4.097, 20.141], [7.993, 5.115, 21.72], [6.211, 7.948, 17.874], [9.748, 8.957, 22.212], [1.002, 1.118, 23.316], [4.474, 1.766, 18.185], [10.277, 6.275, 19.212], [9.647, 9.896, 16.785], [8.004, 2.59, 21.922], [9.743, 7.519, 23.736], [8.566, 0.735, 15.484], [2.87, 3.632, 20.101], [2.746, 8.957, 22.213], [4.496, 7.84, 21.925], [6.658, 2.897, 16.852], [2.673, 0.595, 19.501], [2.747, 5.077, 23.686], [9.751, 2.27, 23.742], [9.979, 9.086, 20.184], [0.996, 6.371, 23.309], [11.065, 0.744, 15.882], [4.575, 4.586, 17.6], [1.583, 4.523, 17.562], [2.181, 2.124, 17.126], [10.098, 3.808, 10.416], [6.193, 0.716, 16.321], [9.69, 3.193, 16.33], [10.457, 1.283, 11.254], [7.984, 5.097, 17.823], [6.197, 6.878, 16.23], [5.208, 6.905, 13.961], [1.886, 3.177, 14.919], [2.125, 4.532, 13.716], [10.026, 5.856, 16.555], [9.624, 7.907, 13.496], [8.266, 3.579, 12.803], [8.292, 2.626, 18.636], [9.944, 1.992, 14.972]]}, "run_times": ["melt and quench of 2 cells with the learned potential PET-MAD, 64 runs (162 atoms): 2,706 to 5,179 s each on 4 vCPUs (AMD EPYC, Intel Xeon).", "r²SCAN relaxation, 128 runs (162 atoms): 121 to 1,333 s each on 16 vCPUs (AMD EPYC, Intel Xeon).", "HSE06 single point, 4 runs (162 atoms): 609 to 1,243 s each on 16 vCPUs (AMD EPYC, Intel Xeon)."]}